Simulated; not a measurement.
{"formula": "ZrNbRu2", "space_group": "P4/mmm", "property": "Mössbauer parameters", "of": {"nucleus": "99Ru"}, "method": {"name": "r²SCAN", "program": "dft", "known_error": "In our tests its isomer shifts missed 11 measured ones by 0.06 mm/s on average, of a range of 1.9."}, "notes": ["The parameters are for atoms at rest. Velocities are for the γ ray of 89.4 keV. The coupling is eQVzz, for the excited level's tabulated quadrupole moment Q of +231 mb (Stone, IAEA, INDC(NDS)-0833, 2021).", "The hyperfine field rests on the calculated magnetic order, leaves out its orbital and dipolar parts, which can be as large, and isn't given as a value. In our tests on two oxides, with parallel spins, it was 0.9 and 2.9 times the measured one.", "The isomer shift is against Ru metal, from the density at the nucleus by a straight line that is fitted to the measured shifts of 11 sites. Four of those are complex ions, which we calculated in salts of our own choice. We haven't compared this nucleus's calculated couplings with measured ones.", "The gradients are those of the magnetic state, whose order, uneven filling of the orbitals or slight distortion can give a site a gradient or an asymmetry that the structure's symmetry forbids."], "caution": "The crystal's structure or ground state is in some doubt; see the notes after the results.", "values": {"sites": {"Ru": {"isomer_shift_mm_per_s": -0.01, "quadrupole_coupling_mm_per_s": 0.05, "Vzz_1e21_V_per_m2": 0.7, "asymmetry": 0, "Vzz_axis": "along c", "contact_hyperfine_field_T": null}}}, "structure": {"cell": {"a": 3.188, "c": 6.501}, "sites": [["Zr", "1a", 0, 0, 0], ["Nb", "1b", 0, 0, 0.5], ["Ru", "2h", 0.5, 0.5, 0.2591]], "relaxed_in": "r²SCAN", "starting_structure": "a calculated one from the Alexandria database"}, "ground_state": {"method": "r²SCAN", "program": "dft", "energy_above_hull_meV_per_atom": 56, "magnetic_order": "ferromagnetic", "kind_of_order_is_decided_in_this_method": false}, "notes_on_the_results": {"notes": ["At Ru the calculation gives a contact hyperfine field of −0.5 T, counted as positive along the crystal's net spin moment.", "By Löwdin's projections, Ru's d orbitals hold 7.37 electrons, and dxy + dx²−y² − (dxz + dyz)/2 − dz² is −0.03, with z along the axis of Vzz. These counts move charge from anions to cations, so they compare only between sites with like neighbours, and to about 0.03 electron. A positive imbalance makes Vzz more positive, but uneven p orbitals, which aren't counted, often outweigh it.", "The remaining notes are on the crystal's structure and ground state.", "The magnetic order is undecided, since the lowest states are too close to rank with confidence. DFT often gives a metal weak moments that the real one lacks, so this one's may not be real."]}, "run_times": {"this_property": ["r²SCAN single point with electric field gradients, 2 runs (4 atoms, spin-polarised): 32 s (5,832 k-points) and 57 s (15,000 k-points) on 16 vCPUs (AMD EPYC).", "r²SCAN single point (4 atoms, 3,240 k-points, spin-polarised): 65 s on 4 vCPUs (AMD EPYC).", "Together these used 28 vCPU-minutes."]}}